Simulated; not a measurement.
{"formula": "RbBa2Ni2F11", "space_group": "I4/mmm", "property": "Bader charges", "method": {"name": "r²SCAN+U (U = 2.4 eV on Ni), with Bader's analysis of the density", "program": "our DFT code", "known_error": "In our tests on over 100 crystals, our DFT code's and VASP's mean charges of an element differed by 0.01 e in the median, and by about 0.3 e at most, in perchlorates, where our DFT code's match a calculation with all the electrons."}, "notes": ["Sites are numbered by element in the order of the structure's list, and are given only where an element's atoms differ by 0.05 e or more.", "A Bader charge is not an oxidation state: in a salt it's usually smaller, and in an alloy it also counts how the atoms share the space.", "Our own script averages the atoms' charges, and gives any maximum of the density on a bond between two like atoms of a non-metal or metalloid to those atoms.", "The remaining notes are on the crystal's structure and ground state.", "In our tests on five chlorides and bromides, the gap in r²SCAN with a U was up to 1.5 eV too narrow. We have tested no fluoride, whose gap may be several eV too narrow.", "r²SCAN+U can choose the wrong magnetic order, or give one to a crystal that really has none."], "structure": {"cell": {"a": 5.723, "c": 15.713}, "sites": [["Rb", "2a", 0, 0, 0], ["Ba", "4d", 0, 0.5, 0.25], ["Ni", "4e", 0, 0, 0.378], ["F", "2b", 0, 0, 0.5], ["F", "4e", 0, 0, 0.249], ["F", "16m", 0.2244, 0.2244, 0.3709]], "relaxed_in": "r²SCAN+U (U = 2.4 eV on Ni)", "starting_structure": "a calculated one, made by putting other elements into a structure from the Materials Project or the Crystallography Open Database and relaxing it with the learned potential PET-OMat"}, "values": {"mean_charges_e": {"Rb": 0.95, "Ba": 1.74, "Ni": 1.72, "F": -0.72}, "charges_of_unlike_sites_e": {"F1": -0.73, "F2": -0.8, "F3": -0.69}, "mean_basin_volumes_Å3": {"Rb": 28.0, "Ba": 22.1, "Ni": 7.0, "F": 14.4}}, "ground_state": {"method": "r²SCAN+U", "program": "our DFT code", "energy_above_hull_meV_per_atom": 13, "magnetic_order": "antiferromagnetic"}, "notes_on_the_results": {"notes": ["The basins leave out 5% of the cell, where the density is under 0.001 electrons per bohr³."]}, "run_times": {"this_property": ["Our DFT code, r²SCAN+U single point with Bader charges (32 atoms, 100 k-points, spin-polarised): 91 s on 16 vCPUs (Intel Xeon)."]}}